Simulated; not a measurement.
{"formula": "CaTaN2", "space_group": "R-3m", "property": "relaxed structure and formation energy", "method": {"name": "r²SCAN", "program": "dft", "known_error": "On compounds other than oxides and halides in our tests, it missed measured formation enthalpies by 0.06 eV per atom and volumes by 1.6% on average. Its competing phases and elements may have used any of our builds. Put on one zero, their energies agreed within 0.13 meV per atom in nine of ten, but about one magnetic run in fifty ended in another state."}, "notes": ["A learned potential took the relaxation's first steps, and DFT finished it. No distortion of lower symmetry was looked for, except any that an order of spins or orbitals brings, so the crystal may be unstable against one.", "The values with spin–orbit coupling rest on a further run, with no atom moved. All the others leave it out.", "The hull is built from a list of measured and predicted phases of these elements, in the same method. Most of those were relaxed by a learned potential and then loosely by DFT, which in a few left the potential's cell as it was.", "In our tests the cohesive energies of 22 transition metals missed by 0.4 eV per atom on average, and a compound carries its elements' errors in proportion.", "The states at the Fermi level are averaged over about 0.1 eV.", "The formation energy is relative to fcc Ca, bcc Ta and N₂ molecules.", "Our list of phases has no other structure of this formula, so none was compared."], "values": {"formation_energy_eV_per_atom": -1.433, "energy_above_hull_meV_per_atom": 16, "cohesive_energy_eV_per_atom": 6.34, "band_gap_eV": 0.0, "states_at_fermi_level_per_eV_per_atom": 0.31, "unenhanced_sommerfeld_coefficient_mJ_per_K2_per_mol_of_atoms": 0.72, "density_g_per_cm3": 8.61, "volume_Å3_per_atom": 12.01, "magnetic_order": "none", "formation_energy_with_spin_orbit_eV_per_atom": -1.428, "band_gap_with_spin_orbit_eV": 0.0, "states_at_fermi_level_with_spin_orbit_per_eV_per_atom": 0.31, "dimensions_of_bonding": 3, "is_polar": false, "nearest_neighbours_Å": {"Ta–N": 2.17, "Ca–N": 2.42}, "neighbours": {"Ca": "6 N at 2.42 Å [CaN₆ octahedron, angles 81 to 99°]", "Ta": "6 N at 2.17 Å and 6 Ta at 3.16 Å [TaN₆ octahedron, angles 87 to 93°]", "N": "3 Ta at 2.17 Å and 3 Ca at 2.42 Å"}, "shortest_distances_of_other_pairs_Å": {"Ca–Ca": 3.16, "Ca–Ta": 3.32}, "lowest_mixture_of_other_formulas": [{"formula": "Ca2TaN3", "space_group": "Cmc2_1", "share_of_atoms": 0.75, "formation_energy_eV_per_atom": -1.48, "structure_is_by_analogy": true}, {"formula": "TaN", "space_group": "P-62m", "share_of_atoms": 0.25, "formation_energy_eV_per_atom": -1.359, "structure_is_from": "the Materials Project"}], "energy_above_that_mixture_meV_per_atom": 16}, "measured": ["Measured: formation enthalpy -643.7 kJ/mol (powder, high-temperature oxide melt drop solution calorimetry)."], "structure": {"cell": {"a": 3.163, "c": 16.639}, "sites": [["Ca", "3a", 0, 0, 0], ["Ta", "3b", 0, 0, 0.5], ["N", "6c", 0, 0, 0.2375]], "relaxed_in": "r²SCAN", "before_relaxation": {"source": "a calculated one, made by putting other elements into a structure from the Materials Project or the Crystallography Open Database and relaxing it with the learned potential PET-OMat", "space_group": "R-3m", "cell": {"a": 3.183, "c": 16.705}, "sites": [["Ca", "3a", 0, 0, 0], ["Ta", "3b", 0, 0, 0.5], ["N", "6c", 0, 0, 0.2375]]}}, "notes_on_the_results": {"notes": ["Through its 6 N, Ca shares edges with 6 Ca and 6 Ta, and corners with 6 Ta. Through its 6 N, Ta shares edges with 6 Ca and 6 Ta, and corners with 6 Ca.", "The relaxed crystal is itself among the listed phases, one from OQMD.", "No lower state came from starting with parallel spins."]}, "run_times": {"relaxation_and_ground_state": ["The learned potential PET-MAD, first guess at the structure, which DFT may not use (4 atoms): 9 s on 4 vCPUs (Intel Xeon).", "r²SCAN single point, 4 runs (4 atoms): from 5 s to 6 s (both of those: 864 k-points, spin-polarised, light settings) on 4 vCPUs (Intel Xeon), summing to 22 s.", "r²SCAN relaxation, 2 runs (4 atoms, 5 steps): 8 s (864 k-points) and 15 s (4,624 k-points) on 4 vCPUs.", "r²SCAN single point with band energies (4 atoms, 1,323 k-points, bands at 438 k-points): 8 s on 4 vCPUs (AMD EPYC 9R45).", "r²SCAN single point with density of states (4 atoms, 2,916 k-points): 5 s on 4 vCPUs (AMD EPYC 9R45).", "r²SCAN+SOC single point with density of states (4 atoms, 2,916 k-points): 21 s on 4 vCPUs (Intel Xeon 6975P-C).", "Together these used 5.9 vCPU-minutes."]}}